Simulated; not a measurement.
{"formula": "AgInTeSe", "space_group": "I2_12_12_1", "property": "infrared spectrum", "method": {"name": "r²SCAN+rVV10, from the harmonic vibrations at Γ and the Born charges, with the response to a field in r²SCAN", "program": "dft", "known_error": "In our tests of r²SCAN on 200 measured infrared and Raman lines of 41 crystals, half of the frequencies were within 1.6% and nine in ten within 7%, soft ones worst, but no intensity was compared with a measurement."}, "notes": ["By symmetry, the optical modes are 4A, seen in Raman spectra alone; and 5B1 + 6B2 + 6B3, seen in both Raman and infrared spectra.", "The lines are at their harmonic, transverse frequencies. Stability away from Γ wasn't calculated. Intensities are areas, averaged over directions and for a mole of the formula as it's written. A relative one has the largest as 100, and is null where symmetry forbids the line. Brackets give the direction of the field that is absorbed. Only the main shares of the kinetic energy are given. A line with no motion named may still stretch bonds.", "The remaining notes are on the crystal's structure and ground state.", "The ground state's two gaps alone don't show whether spin–orbit coupling has inverted the bands.", "r²SCAN+rVV10 puts Cu's and Ag's filled d levels too high, so such a compound's gap is typically 0.6 to 1.1 eV too narrow, and can close.", "With spin–orbit coupling a gap in r²SCAN+rVV10 is usually too narrow, unless the bands are inverted, so it needn't be nearer the real one than the gap without."], "caution": "Some of these results are doubtful; see the notes after them.", "structure": {"cell": {"a": 6.239, "b": 6.37, "c": 12.242}, "sites": [["Ag", "4c", 0, 0.25, 0.1101], ["In", "4c", 0, 0.25, 0.6203], ["Te", "4a", 0.7618, 0, 0.25], ["Se", "4b", 0.25, 0.9871, 0]], "relaxed_in": "r²SCAN+rVV10", "starting_structure": "a calculated one from the Materials Project"}, "values": {"infrared_active_lines": 17, "strongest_line_cm-1": 195, "its_intensity_km_per_mol": 104, "total_intensity_km_per_mol": 533, "highest_polar_longitudinal_frequency_cm-1": 211, "lines": [{"frequency_cm-1": 19, "symmetry": "B2 (∥ b)", "relative_intensity": 0, "raman_active": true, "kinetic_energy": "Ag 59%, Te 21%"}, {"frequency_cm-1": 23, "symmetry": "B3 (∥ a)", "relative_intensity": 0, "raman_active": true, "kinetic_energy": "Ag 59%, Se 20%"}, {"frequency_cm-1": 42, "symmetry": "B1 (∥ c)", "relative_intensity": 0, "raman_active": true, "kinetic_energy": "Ag 41%, In 31%, Te 21%"}, {"frequency_cm-1": 51, "symmetry": "A", "relative_intensity": null, "raman_active": true, "kinetic_energy": "Ag 57%, Te 18%, In 18%"}, {"frequency_cm-1": 54, "symmetry": "B2 (∥ b)", "relative_intensity": 0, "raman_active": true, "kinetic_energy": "In 41%, Te 37%, Ag 20%"}, {"frequency_cm-1": 56, "symmetry": "B3 (∥ a)", "relative_intensity": 0, "raman_active": true, "kinetic_energy": "In 56%, Se 24%, Ag 16%"}, {"frequency_cm-1": 102, "symmetry": "B3 (∥ a)", "relative_intensity": 7, "raman_active": true, "kinetic_energy": "Ag 68%, In 16%"}, {"frequency_cm-1": 113, "symmetry": "B2 (∥ b)", "relative_intensity": 5, "raman_active": true, "kinetic_energy": "Ag 57%, In 30%", "motion": "stretches Ag–Se"}, {"frequency_cm-1": 119, "symmetry": "A", "relative_intensity": null, "raman_active": true, "kinetic_energy": "Ag 41%, In 30%, Te 27%"}, {"frequency_cm-1": 129, "symmetry": "B1 (∥ c)", "relative_intensity": 20, "raman_active": true, "kinetic_energy": "Te 74%, Ag 21%"}, {"frequency_cm-1": 133, "symmetry": "B2 (∥ b)", "relative_intensity": 18, "raman_active": true, "kinetic_energy": "Te 61%, Ag 38%"}, {"frequency_cm-1": 141, "symmetry": "B1 (∥ c)", "relative_intensity": 54, "raman_active": true, "kinetic_energy": "Se 74%", "motion": "stretches Ag–Se"}, {"frequency_cm-1": 144, "symmetry": "A", "relative_intensity": null, "raman_active": true, "kinetic_energy": "Te 43%, Se 40%, In 16%"}, {"frequency_cm-1": 151, "symmetry": "B3 (∥ a)", "relative_intensity": 46, "raman_active": true, "kinetic_energy": "Se 66%, Ag 29%", "motion": "stretches Ag–Se"}, {"frequency_cm-1": 155, "symmetry": "B1 (∥ c)", "relative_intensity": 3, "raman_active": true, "kinetic_energy": "Te 64%, Se 28%"}, {"frequency_cm-1": 175, "symmetry": "B2 (∥ b)", "relative_intensity": 90, "raman_active": true, "kinetic_energy": "In 51%, Te 47%"}, {"frequency_cm-1": 175, "symmetry": "B3 (∥ a)", "relative_intensity": 37, "raman_active": true, "kinetic_energy": "In 59%, Te 38%"}, {"frequency_cm-1": 188, "symmetry": "A", "relative_intensity": null, "raman_active": true, "kinetic_energy": "Se 52%, In 36%", "motion": "stretches In–Se"}, {"frequency_cm-1": 192, "symmetry": "B2 (∥ b)", "relative_intensity": 44, "raman_active": true, "kinetic_energy": "Se 53%, In 42%", "motion": "stretches In–Se"}, {"frequency_cm-1": 195, "symmetry": "B1 (∥ c)", "relative_intensity": 100, "raman_active": true, "kinetic_energy": "Se 69%, In 26%", "motion": "stretches In–Se"}, {"frequency_cm-1": 198, "symmetry": "B3 (∥ a)", "relative_intensity": 86, "raman_active": true, "kinetic_energy": "Se 68%, In 32%", "motion": "stretches In–Se"}]}, "ground_state": {"method": "r²SCAN+rVV10", "program": "dft", "energy_above_hull_meV_per_atom": 11, "magnetic_order": "none"}, "notes_on_the_results": {"notes": ["The second strongest line, at 175 cm⁻¹, is 90% as strong as the strongest, so a small error could make them change places.", "The Born charges, as means over directions and each element's atoms, are 1.23 for Ag, 2.83 for In, −1.80 for Te and −2.26 for Se.", "The lowest vibration at Γ, at 19 cm⁻¹, is too near zero to tell whether the crystal would distort.", "Spin–orbit coupling may invert the bands, and these values, which leave it out, could then be far off."]}, "run_times": {"this_property": ["r²SCAN+rVV10 finite-difference Γ-point phonons with their ground state (8 atoms, 147 k-points): 90 s on 16 vCPUs (AMD EPYC).", "r²SCAN DFPT permittivity and Born charges with their ground state (8 atoms, 147 k-points, 147-point k-mesh for the density and further k-points of its own for the field's response): 73 s on 16 vCPUs (AMD EPYC).", "Together these used 43 vCPU-minutes."]}}